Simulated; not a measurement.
{"formula": "Ba3Cr2MoO9", "space_group": "P6_3/mmc", "property": "electric field gradients and quadrupole couplings", "method": {"name": "r²SCAN+U (U = 1 eV on Cr and 2.7 eV on Mo)", "program": "dft", "known_error": "In our tests on 74 crystals, none a known magnet or with a U, 83 quadrupole couplings lay typically 10% from the measured ones, but small ones can be far off, and in four salts with nearly degenerate d orbitals Fe's Mössbauer splittings were mostly 1.6 to 3 times too large."}, "notes": ["The gradients are for atoms at rest. Vzz is the tensor's principal value of largest size. A coupling is the size of eQVzz/h, for the isotope's tabulated quadrupole moment Q (Stone, IAEA, INDC(NDS)-0833, 2021). A site's number counts its element's sites in the structure's order.", "The gradients are those of the magnetic state, whose order, uneven filling of the orbitals or slight distortion can give a site a gradient or an asymmetry that the structure's symmetry forbids. Where it makes a site's atoms differ, the largest is given. An NQR line leaves out the hyperfine field of that order, which would split it.", "The remaining notes are on the crystal's structure and ground state.", "In our tests on oxides, the gap in r²SCAN with a U missed measured ones by 0.5 eV on average, and was about as often too wide as too narrow.", "r²SCAN+U can choose the wrong magnetic order, or give one to a crystal that really has none."], "structure": {"cell": {"a": 5.702, "c": 13.991}, "sites": [["Ba", "2b", 0, 0, 0.25], ["Ba", "4f", "1/3", "2/3", 0.1007], ["Cr", "4f", "1/3", "2/3", 0.6597], ["Mo", "2a", 0, 0, 0], ["O", "6h", 0.5162, 0.0324, 0.25], ["O", "12k", 0.1608, 0.3216, 0.5783]], "relaxed_in": "r²SCAN+U (U = 1 eV on Cr and 2.7 eV on Mo)", "starting_structure": "a calculated one from the Materials Project"}, "values": {"sites": {"Ba1": {"Vzz_1e21_V_per_m2": 5.7, "asymmetry": 0.0, "isotope": "137Ba", "quadrupole_coupling_size_MHz": 32.5, "highest_NQR_line_MHz": 16.3}, "Ba2": {"Vzz_1e21_V_per_m2": 0.47, "asymmetry": 0.02, "isotope": "137Ba", "quadrupole_coupling_size_MHz": 2.71, "highest_NQR_line_MHz": 1.36}, "Cr": {"Vzz_1e21_V_per_m2": -1.08, "asymmetry": 0.03, "isotope": "53Cr", "quadrupole_coupling_size_MHz": 3.9, "highest_NQR_line_MHz": 1.95}, "Mo": {"Vzz_1e21_V_per_m2": 1.81, "asymmetry": 0.07, "isotope": "95Mo", "quadrupole_coupling_size_MHz": 0.961, "highest_NQR_line_MHz": 0.288}, "O1": {"Vzz_1e21_V_per_m2": -5.22, "asymmetry": 0.21, "Vzz_axis": "at right angles to c", "isotope": "17O", "quadrupole_coupling_size_MHz": 3.23, "highest_NQR_line_MHz": 0.962}, "O2": {"Vzz_1e21_V_per_m2": 3.5, "asymmetry": 0.07, "Vzz_axis": "along its bonds to Cr and Mo", "isotope": "17O", "quadrupole_coupling_size_MHz": 2.16, "highest_NQR_line_MHz": 0.649}}}, "ground_state": {"method": "r²SCAN+U", "program": "dft", "energy_above_hull_meV_per_atom": 0, "magnetic_order": "antiferromagnetic"}, "notes_on_the_results": {"notes": ["By Löwdin's projections, O1's p orbital along the axis of Vzz holds 1.74 electrons, and the two across it 1.61 each on average; O2's p orbital along the axis of Vzz holds 1.60 electrons, and the two across it 1.67 each on average. These counts move charge from anions to cations, so they compare only between sites with like neighbours, and to about 0.03 electron. In our tests an imbalance of under 0.2 electron followed the gradient poorly."]}, "run_times": {"this_property": ["r²SCAN+U single point with electric field gradients (60 atoms, 48 k-points, spin-polarised): 1.8 min on 16 vCPUs (AMD EPYC).", "r²SCAN+U single point (60 atoms, 48 k-points, spin-polarised): 2.1 min on 16 vCPUs (AMD EPYC).", "Together these used 62 vCPU-minutes."]}}